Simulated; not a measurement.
{"formula": "Zn4AsNI2", "space_group": "I-4", "property": "band gap", "method": {"name": "HSE06, without phonons or spin–orbit coupling, but for the values that name the coupling", "program": "dft", "known_error": "In our tests on 150 semiconductors to which it gave 1 to 4 eV, HSE06 missed the measured gap by 0.3 eV on average, and was up to about 1 eV too narrow in ionic ones."}, "notes": ["The change that spin–orbit coupling makes to the gap is from HSE06 made self-consistent with it.", "In our tests on 16 gaps under 4 eV, HSE06 with the coupling was 0.2 eV narrower than measured on average, and it can be 1 eV narrower in an ionic crystal."], "structure": {"cell": {"a": 5.863, "c": 10.86}, "sites": [["Zn", "8g", 0.131, 0.2829, 0.1379], ["As", "2a", 0, 0, 0], ["N", "2c", 0, 0.5, 0.25], ["I", "2b", 0, 0, 0.5], ["I", "2d", 0, 0.5, 0.75]], "relaxed_in": "r²SCAN", "starting_structure": "a calculated one from the Open Quantum Materials Database"}, "values": {"band_gap_eV": 2.2, "gap_type": "direct", "valence_top_at": "Γ", "conduction_bottom_at": "Γ", "least_direct_gap_eV": 2.2, "band_gap_with_spin_orbit_eV": 2.01, "least_direct_gap_with_spin_orbit_eV": 2.01}, "ground_state": {"method": "r²SCAN", "program": "dft", "energy_above_hull_meV_per_atom": 14, "band_gap_eV": 1.66, "band_gap_with_spin_orbit_eV": 1.5, "magnetic_order": "none"}, "run_times": {"this_property": ["HSE06 single point, 2 runs (8 atoms): 7 s (3×3×3 k-mesh) and 20 s (4×4×4 k-mesh) on 16 vCPUs.", "HSE06+SOC single point (8 atoms, 3×3×3 k-mesh): 30 s on 16 vCPUs (AMD EPYC).", "Together these used 15 vCPU-minutes."]}}